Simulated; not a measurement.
{"formula": "ZrTaVO6", "space_group": "P4_2nm", "property": "altermagnetism and spin splitting", "method": {"name": "r²SCAN+U (U = 1 eV on V)", "program": "dft", "known_error": "Its classing of a given order agreed with a second analysis for all 137 antiferromagnets in our tests, so it is as sure as the calculated order and structure."}, "notes": ["These values belong to the calculated collinear order, which may well not be the real one, and another order would have others.", "In the calculated order, spins are opposed in half of the V–V pairs at 4.74 Å and in half at 5.76 Å. The real crystal's pattern can be another.", "The values leave out spin–orbit coupling.", "The remaining notes are on the crystal's structure and ground state.", "In our tests on oxides, the gap in r²SCAN with a U missed measured ones by 0.5 eV on average, and was about as often too wide as too narrow.", "r²SCAN+U can choose the wrong magnetic order, or give one to a crystal that really has none."], "caution": "The crystal's structure or ground state is in some doubt; see the notes after the results.", "structure": {"cell": {"a": 4.743, "c": 9.355}, "sites": [["Zr", "2a", 0, 0, 0], ["Ta", "2a", 0, 0, 0.3367], ["V", "2a", 0, 0, 0.67], ["O", "4c", 0.1898, 0.1898, 0.4998], ["O", "4c", 0.1983, 0.1983, 0.1783], ["O", "4c", 0.2034, 0.2034, 0.8324]], "relaxed_in": "r²SCAN+U (U = 1 eV on V)", "starting_structure": "a calculated one from the Alexandria database"}, "values": {"is_altermagnet": false, "largest_spin_moment_within_a_sphere_μB": 1.55, "best_other_order_less_best_altermagnet_meV_per_magnetic_atom": -0.9}, "ground_state": {"method": "r²SCAN+U", "program": "dft", "energy_above_hull_meV_per_atom": 35, "magnetic_order": "antiferromagnetic", "kind_of_order_is_decided_in_this_method": false}, "notes_on_the_results": {"notes": ["It isn't an altermagnet, since a translation takes one spin's atoms to the other's, which makes the two spins' bands the same at every k-point. Of the orders that were searched, the best altermagnet lies 0.9 meV per V higher.", "The remaining notes are on the crystal's structure and ground state.", "The magnetic order is undecided, since the lowest states are too close to rank with confidence.", "The gap depends on the order: in r²SCAN+U and on the same k-points, another state, with a net moment of 2.0 μB per formula unit, has a gap that is 0.09 eV narrower."]}}